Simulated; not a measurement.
{"formula": "Ag2CuPS4", "space_group": "I-4", "property": "infrared spectrum", "method": {"name": "r²SCAN, from the harmonic vibrations at Γ and the Born charges", "program": "dft", "known_error": "In our tests of r²SCAN on 200 measured infrared and Raman lines of 41 crystals, half of the frequencies were within 1.6% and nine in ten within 7%, soft ones worst, but no intensity was compared with a measurement."}, "notes": ["By symmetry, the optical modes are 3A, seen in Raman spectra alone; and 6B + 6E, seen in both Raman and infrared spectra.", "The lines are at their harmonic, transverse frequencies. Stability away from Γ wasn't calculated. Only some are described one by one, mostly the strongest. Intensities are areas, averaged over directions and for a mole of the formula as it's written. A relative one has the largest as 100. Brackets give the direction of the field that is absorbed. Only the main shares of the kinetic energy are given. A line with no motion named may still stretch bonds.", "The remaining notes are on the crystal's structure and ground state.", "r²SCAN puts Cu's and Ag's filled d levels too high, so such a compound's gap is typically 0.6 to 1.1 eV too narrow, and can close."], "caution": "Some of these results are doubtful; see the notes after them.", "structure": {"cell": {"a": 5.645, "c": 10.004}, "sites": [["Ag", "2a", 0, 0, 0], ["Ag", "2c", 0, 0.5, 0.25], ["Cu", "2b", 0, 0, 0.5], ["P", "2d", 0, 0.5, 0.75], ["S", "8g", 0.1926, 0.2699, 0.6308]], "relaxed_in": "r²SCAN", "starting_structure": "a calculated one from the Alexandria database"}, "values": {"infrared_active_lines": 12, "strongest_line_cm-1": 479, "its_intensity_km_per_mol": 1265, "total_intensity_km_per_mol": 2229, "highest_polar_longitudinal_frequency_cm-1": 507, "lines": [{"frequency_cm-1": 17, "symmetry": "E (⊥ c)", "relative_intensity": 0, "raman_active": true, "kinetic_energy": "Ag 75%, S 16%"}, {"frequency_cm-1": 147, "symmetry": "E (⊥ c)", "relative_intensity": 13, "raman_active": true, "kinetic_energy": "S 46%, Ag 21%, Cu 18%"}, {"frequency_cm-1": 156, "symmetry": "B (∥ c)", "relative_intensity": 5, "raman_active": true, "kinetic_energy": "S 43%, Cu 38%"}, {"frequency_cm-1": 292, "symmetry": "E (⊥ c)", "relative_intensity": 7, "raman_active": true, "kinetic_energy": "S 81%"}, {"frequency_cm-1": 476, "symmetry": "B (∥ c)", "relative_intensity": 48, "raman_active": true, "kinetic_energy": "P 62%, S 38%", "motion": "stretches P–S"}, {"frequency_cm-1": 479, "symmetry": "E (⊥ c)", "relative_intensity": 100, "raman_active": true, "kinetic_energy": "P 61%, S 39%", "motion": "stretches P–S"}], "all_absorbing_lines_cm-1": [17, 53, 65, 93, 147, 156, 219, 266, 292, 304, 476, 479], "their_relative_intensities": [0, 0, 0, 1, 13, 5, 0, 1, 7, 1, 48, 100]}, "ground_state": {"method": "r²SCAN", "program": "dft", "energy_above_hull_meV_per_atom": 6, "magnetic_order": "none"}, "notes_on_the_results": {"notes": ["The Born charges, as means over directions and each element's atoms, are 1.09 for Ag, 0.75 for Cu, 3.24 for P and −1.54 for S.", "The lowest vibration at Γ, at 17 cm⁻¹, is too near zero to tell whether the crystal would distort."]}, "run_times": {"this_property": ["r²SCAN DFPT Γ-point phonons, permittivity and Born charges with their ground state (8 atoms, 5×5×5 k-mesh, 6×6×6 k-mesh for the field's response in a reduced basis): 2.2 min on 16 vCPUs (AMD EPYC)."]}}